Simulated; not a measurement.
{"formula": "Ca2MgAg4Al3", "space_group": "P-4m2", "property": "electric field gradients and quadrupole couplings", "method": {"name": "r²SCAN", "program": "dft", "known_error": "In our tests on 74 crystals, 83 quadrupole couplings of various elements lay typically 10% from the measured ones, and within 25% four times in five, though small ones can be far off."}, "notes": ["The gradients are for atoms at rest. Vzz is the tensor's principal value of largest size. A coupling is the size of eQVzz/h, for the isotope's tabulated quadrupole moment Q (Stone, IAEA, INDC(NDS)-0833, 2021). A site's number counts its element's sites in the structure's order."], "caution": "Some of these results are doubtful; see the notes after them.", "values": {"sites": {"Ca": {"Vzz_1e21_V_per_m2": 0.84, "asymmetry": 0.16, "isotope": "43Ca", "quadrupole_coupling_size_MHz": 0.833, "highest_NQR_line_MHz": 0.178}, "Mg": {"Vzz_1e21_V_per_m2": 0.47, "asymmetry": 0.0, "isotope": "25Mg", "quadrupole_coupling_size_MHz": 2.28, "highest_NQR_line_MHz": 0.684}, "Ag1": {"Vzz_1e21_V_per_m2": null}, "Ag2": {"Vzz_1e21_V_per_m2": 2.47, "asymmetry": 0.0}, "Ag3": {"Vzz_1e21_V_per_m2": 6.0, "asymmetry": 0.05}, "Al1": {"Vzz_1e21_V_per_m2": -0.35, "asymmetry": 0.0, "Vzz_axis": "along c", "isotope": "27Al", "quadrupole_coupling_size_MHz": 1.22, "highest_NQR_line_MHz": 0.367}, "Al2": {"Vzz_1e21_V_per_m2": 0.16, "asymmetry": 0.03, "Vzz_axis": "at right angles to c", "isotope": "27Al", "quadrupole_coupling_size_MHz": 0.558, "highest_NQR_line_MHz": 0.167}}}, "structure": {"cell": {"a": 4.41, "c": 10.982}, "sites": [["Ca", "2g", 0, 0.5, 0.2604], ["Mg", "1a", 0, 0, 0], ["Ag", "1c", 0.5, 0.5, 0.5], ["Ag", "1d", 0, 0, 0.5], ["Ag", "2g", 0, 0.5, 0.8577], ["Al", "1b", 0.5, 0.5, 0], ["Al", "2g", 0, 0.5, 0.6262]], "relaxed_in": "r²SCAN", "starting_structure": "a calculated one from the Alexandria database"}, "ground_state": {"method": "r²SCAN", "program": "dft", "energy_above_hull_meV_per_atom": 63, "magnetic_order": "none"}, "notes_on_the_results": {"notes": ["In 10²¹ V/m², Vzz comes out as +0.81 (asymmetry 0.00) at Ag1. That isn't given as a value, since it changes much with the k-points.", "At Al2, a coarser mesh of k-points changes the gradient by 9%.", "By Löwdin's projections, Al1's p orbital along the axis of Vzz holds 0.97 electrons, and the two across it 0.98 each on average; Al2's p orbital along the axis of Vzz holds 0.92 electrons, and the two across it 0.90 each on average. These counts move charge from anions to cations, so they compare only between sites with like neighbours, and to about 0.03 electron. In our tests an imbalance of under 0.2 electron followed the gradient poorly.", "At Ca, Mg, Ag2 and Ag3, a coarser mesh of k-points may change the gradient by up to a quarter, or by 0.04 × 10²¹ V/m² where it is small."]}, "run_times": {"this_property": ["r²SCAN single point with electric field gradients (10 atoms, 1,960 k-points): 17 s on 16 vCPUs (AMD EPYC).", "r²SCAN single point with electric field gradients (10 atoms, 800 k-points): 27 s on 4 vCPUs (AMD EPYC).", "r²SCAN single point (10 atoms, 384 k-points): 20 s on 4 vCPUs (AMD EPYC).", "Together these used 7.7 vCPU-minutes."]}}